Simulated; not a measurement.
{"formula": "Ti6CuAl3", "space_group": "P2_1/m", "property": "altermagnetism and spin splitting", "method": {"name": "r²SCAN", "program": "dft", "known_error": "Its classing of a given order agreed with a second analysis for all 137 antiferromagnets in our tests, so it is as sure as the calculated order and structure."}, "notes": ["The remaining notes are on the crystal's structure and ground state.", "r²SCAN can give a metal moments that are too large, or that the real one lacks, and can choose the wrong order."], "values": {"is_altermagnet": false, "largest_spin_moment_within_a_sphere_μB": 0.74}, "structure": {"cell": {"a": 7.649, "b": 4.57, "c": 9.779, "beta": 110.47}, "sites": [["Ti", "2e", 0.0024, 0.25, 0.1543], ["Ti", "2e", 0.0051, 0.25, 0.6686], ["Ti", "2e", 0.2165, 0.25, 0.4615], ["Ti", "2e", 0.4129, 0.25, 0.2783], ["Ti", "2e", 0.6081, 0.25, 0.0682], ["Ti", "2e", 0.7959, 0.25, 0.8585], ["Cu", "2e", 0.5951, 0.25, 0.563], ["Al", "2e", 0.2049, 0.25, 0.9698], ["Al", "2e", 0.398, 0.25, 0.7637], ["Al", "2e", 0.8073, 0.25, 0.3683]], "relaxed_in": "r²SCAN", "starting_structure": "a calculated one from the Alexandria database"}, "ground_state": {"method": "r²SCAN", "program": "dft", "energy_above_hull_meV_per_atom": 53, "magnetic_order": "antiferromagnetic"}, "notes_on_the_results": {"notes": ["In the calculated order, spins are parallel out to 2.71 Å, and opposed in all of the Ti1–Ti5 pairs at 2.83 Å and in none of the Ti5–Ti5 pairs at 2.86 Å. That leaves out the Ti atoms with smaller moments. An element's sites are numbered as they come in the structure. The real crystal's pattern can be another.", "It isn't an altermagnet, since a translation takes one spin's atoms to the other's, which makes the two spins' bands the same at every k-point. None of the orders that were searched is one."]}}